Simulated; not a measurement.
{"formula": "Nb2Pd9Sb", "space_group": "P4/mmm", "property": "Mössbauer parameters", "of": {"nucleus": "121Sb"}, "method": {"name": "r²SCAN", "program": "dft", "known_error": "In our tests its isomer shifts missed 16 measured ones by 0.5 mm/s on average, and its quadrupole couplings missed 83 measured ones of various elements, three of them Sb's, by 10% in the median."}, "notes": ["The parameters are for atoms at rest. Velocities are for the γ ray of 37.13 keV. The coupling is eQVzz, for the ground level's tabulated quadrupole moment Q of −543 mb (Stone, IAEA, INDC(NDS)-0833, 2021).", "The isomer shift is against InSb, from the density at the nucleus by a straight line that is fitted to the measured shifts of 16 sites. In our tests that line put InSb itself at +0.47 mm/s, and not at zero. How well it ranks similar crystals hasn't been tested.", "Spin–orbit coupling is left out, which can move the gradients at and beside Sb. In our tests it moved some heavy elements' by next to nothing, and Bi's in Bi₂Se₃ by over half."], "caution": "Some of these results are doubtful; see the notes after them.", "values": {"sites": {"Sb": {"isomer_shift_mm_per_s": 1.39, "quadrupole_coupling_mm_per_s": 0.54, "Vzz_1e21_V_per_m2": -1.23, "asymmetry": 0, "Vzz_axis": "along c"}}}, "structure": {"cell": {"a": 3.958, "c": 12.036}, "sites": [["Nb", "2g", 0, 0, 0.3313], ["Pd", "1c", 0.5, 0.5, 0], ["Pd", "2e", 0, 0.5, 0.5], ["Pd", "2h", 0.5, 0.5, 0.3409], ["Pd", "4i", 0, 0.5, 0.1802], ["Sb", "1a", 0, 0, 0]], "relaxed_in": "r²SCAN", "starting_structure": "a calculated one from the Alexandria database"}, "ground_state": {"method": "r²SCAN", "program": "dft", "energy_above_hull_meV_per_atom": 63, "magnetic_order": "none"}, "notes_on_the_results": {"notes": ["At Sb, a coarser mesh of k-points changes the quadrupole coupling by 0.12 mm/s.", "By Löwdin's projections, Sb's valence shell holds 1.60 s and 3.49 p electrons, of which the p orbital along the axis of Vzz holds 1.21 electrons, and the two across it 1.14 each on average. These counts move charge from anions to cations, so they compare only between sites with like neighbours, and to about 0.03 electron. In our tests an imbalance of under 0.2 electron followed the gradient poorly. In a few test crystals an s electron was worth about −19 mm/s of shift, and a p electron +1."]}, "run_times": {"this_property": ["r²SCAN single point with electric field gradients (12 atoms, 1,014 k-points): 15 s on 16 vCPUs (AMD EPYC).", "r²SCAN single point with electric field gradients (12 atoms, 486 k-points): 56 s on 4 vCPUs (Intel Xeon).", "r²SCAN single point (12 atoms, 486 k-points): 41 s on 4 vCPUs (Intel Xeon).", "Together these used 10 vCPU-minutes."]}}